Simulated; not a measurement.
{"formula": "Rb2AgPS4", "space_group": "P-1", "property": "spin–orbit splittings at the band edges", "method": {"name": "r²SCAN with spin–orbit coupling", "program": "dft", "known_error": "In our tests on 11 semiconductors with no atom heavier than tellurium, r²SCAN's split-off energies were typically 5% under the measured ones (in Carrier and Wei, arXiv:cond-mat/0403409), while its gaps are usually too narrow, and its spin splittings have had only one test against measurement (Sakano et al., arXiv:1205.3005)."}, "notes": ["The bands, and so the gap, were made self-consistent with spin–orbit coupling, with no atom moved.", "The crystal has an inversion, which with time reversal keeps every level twofold, so no band's spins are split.", "Coordinates of k are in the reciprocal axes of the conventional cell.", "The remaining notes are on the crystal's structure and ground state.", "r²SCAN+rVV10 puts Cu's and Ag's filled d levels too high, so such a compound's gap is typically 0.6 to 1.1 eV too narrow, and can close."], "structure": {"cell": {"a": 6.608, "b": 6.846, "c": 10.895, "alpha": 95.13, "beta": 107.68, "gamma": 111.35}, "sites": [["Rb", "2i", 0.0587, 0.0204, 0.3102], ["Rb", "2i", 0.3487, 0.7309, 0.1023], ["Ag", "2i", 0.2845, 0.5911, 0.4147], ["P", "2i", 0.3668, 0.6441, 0.7338], ["S", "2i", 0.0732, 0.5599, 0.7841], ["S", "2i", 0.3419, 0.3689, 0.6233], ["S", "2i", 0.3439, 0.2305, 0.0989], ["S", "2i", 0.374, 0.8687, 0.62]], "relaxed_in": "r²SCAN+rVV10", "starting_structure": "a calculated one from the Materials Project"}, "values": {"r²SCAN_gap_without_the_coupling_eV": 2.72, "r²SCAN_gap_with_the_coupling_eV": 2.71, "valence_top_at": "zone-boundary point k = (0, 0, 0.5)", "conduction_bottom_at": "Γ", "valence_spin_splitting_meV": 0, "valence_spin_splitting_coefficient_α_eV_Å": 0, "conduction_spin_splitting_meV": 0, "conduction_spin_splitting_coefficient_α_eV_Å": 0}, "measured": ["Measured: band gap 2.6 eV (298 K, diffuse reflectance)."], "ground_state": {"method": "r²SCAN+rVV10", "program": "dft", "energy_above_hull_meV_per_atom": 0, "magnetic_order": "none"}, "notes_on_the_results": {"notes": ["Without the coupling, neither edge is a threefold level that lies clear of the other bands, so no split-off energy is given."]}, "run_times": {"this_property": ["r²SCAN single point (16 atoms, 24 k-points): 20 s on 4 vCPUs (AMD EPYC).", "r²SCAN single point (16 atoms, 90 k-points): 12 s on 16 vCPUs (AMD EPYC).", "r²SCAN single point with band energies, 2 runs (16 atoms, 24 k-points): 9 s (bands at 52 k-points) and 20 s (bands at 107 k-points) on 16 vCPUs (AMD EPYC).", "r²SCAN single point with band energies (16 atoms, 24 k-points, bands at 15 k-points): 41 s on 4 vCPUs (AMD EPYC).", "r²SCAN+SOC single point with band energies (16 atoms, 24 k-points, with a search for the band edges over many further k-points): 21 s on 16 vCPUs (AMD EPYC).", "Together these used 21 vCPU-minutes."]}}